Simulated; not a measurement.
{"formula": "Cs2Mg(H2P2O7)2·2H2O", "space_group": "P-1", "property": "spin–orbit splittings at the band edges", "method": {"name": "r²SCAN with spin–orbit coupling", "program": "dft", "known_error": "In our tests on 11 semiconductors with no atom heavier than tellurium, r²SCAN's split-off energies were typically 5% under the measured ones (in Carrier and Wei, arXiv:cond-mat/0403409), while its gaps are usually too narrow, and its spin splittings have had only one test against measurement (Sakano et al., arXiv:1205.3005)."}, "notes": ["The bands, and so the gap, were made self-consistent with spin–orbit coupling, with no atom moved.", "The crystal has an inversion, which with time reversal keeps every level twofold, so no band's spins are split.", "Coordinates of k are in the reciprocal axes of the conventional cell.", "The remaining notes are on the crystal's structure and ground state.", "The gap in r²SCAN is typically 20 to 30% too narrow, by our tests."], "structure": {"cell": {"a": 7.057, "b": 7.459, "c": 7.98, "alpha": 83.64, "beta": 68.87, "gamma": 87.53}, "sites": [["Cs", "2i", 0.4099, 0.795, 0.2207], ["Mg", "1a", 0, 0, 0], ["H", "2i", 0.1164, 0.1952, 0.6553], ["H", "2i", 0.1271, 0.3226, 0.7971], ["H", "2i", 0.2224, 0.471, 0.0489], ["H", "2i", 0.3995, 0.2498, 0.4041], ["P", "2i", 0.1277, 0.2457, 0.2612], ["P", "2i", 0.2732, 0.6958, 0.7532], ["O", "2i", 0.0797, 0.2054, 0.784], ["O", "2i", 0.1136, 0.7233, 0.6482], ["O", "2i", 0.1665, 0.1219, 0.1162], ["O", "2i", 0.1977, 0.1819, 0.4144], ["O", "2i", 0.2228, 0.4356, 0.1764], ["O", "2i", 0.2374, 0.5095, 0.854], ["O", "2i", 0.2557, 0.8487, 0.8651], ["O", "2i", 0.473, 0.7031, 0.5839]], "relaxed_in": "r²SCAN", "starting_structure": "a measured one from the Crystallography Open Database"}, "values": {"r²SCAN_gap_without_the_coupling_eV": 6.15, "r²SCAN_gap_with_the_coupling_eV": 6.15, "valence_top_at": "zone-boundary point k = (0, 0.5, 0.5)", "conduction_bottom_at": "Γ", "valence_spin_splitting_meV": 0, "valence_spin_splitting_coefficient_α_eV_Å": 0, "conduction_spin_splitting_meV": 0, "conduction_spin_splitting_coefficient_α_eV_Å": 0}, "ground_state": {"method": "r²SCAN", "program": "dft", "energy_above_hull_meV_per_atom": 0, "magnetic_order": "none"}, "notes_on_the_results": {"notes": ["Without the coupling, neither edge is a threefold level that lies clear of the other bands, so no split-off energy is given."]}, "run_times": {"this_property": ["r²SCAN+SOC single point with band energies (31 atoms, 36 k-points, with a search for the band edges over many further k-points): 30 s on 16 vCPUs (AMD EPYC)."]}}